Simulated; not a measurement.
{"formula": "Cu3HfTe4", "space_group": "P-43m", "property": "optical response and colour of a metal", "method": {"name": "r²SCAN+rVV10", "program": "dft", "known_error": "In our tests on 21 metals, its reflectance near 633 nm missed the measured one by 4 percentage points in the median, but by 19 to 28 in copper, TiN and AuAl₂, and in an earlier test by 38 in VN."}, "notes": ["The spectrum is that of independent particles, without local fields or spin–orbit coupling. The free electrons' damping isn't calculated, but taken as 0.1 eV. The transitions between bands are smeared by 0.1 eV, and their lifetimes, which would smooth peaks and dips, are left out.", "A reflectance is a flat surface's at normal incidence, and the colour is that of its mirror reflection in daylight. They and ε are means over polarisations. The film is free-standing and has that mean ε, and the sunlight is AM1.5G. The sphere is far smaller than the wavelength, and a value for a range is a mean over photon energy.", "r²SCAN+rVV10 puts the filled d bands of Cu too high, so any transitions from them begin too low, in a true metal by some tenths of an eV.", "The lowest plasmon is taken as the first energy at which ε₁ rises through zero with an ε₂ under 2, or under 5 if that zero is sharp. The strongest peak of energy loss can lie far higher. Over 8 eV ε₁ often grazes zero, so the plasmon can be many eV wide, and another zero could have counted. Its energy hasn't been tested against measurement."], "structure": {"cell": {"a": 5.915}, "sites": [["Cu", "3c", 0, 0.5, 0.5], ["Hf", "1b", 0.5, 0.5, 0.5], ["Te", "4e", 0.2333, 0.2333, 0.2333]], "relaxed_in": "r²SCAN+rVV10", "starting_structure": "a calculated one from the Alexandria database"}, "values": {"unscreened_plasma_energy_of_free_electrons_eV": 2.55, "lowest_plasmon_eV": 16.1, "interband_onset_eV": null, "reflectance_percent": {"450 nm": 37, "550 nm": 29, "633 nm": 23, "650 nm": 22}, "permittivity_at_633_nm": {"ε1": 7.9, "ε2": 0.73}, "interband_ε2": {"0.5 eV": 13, "0.75 eV": 4.0, "1 eV": 3.5, "1.25 eV": 1.6, "1.5 eV": 1.3, "2 eV": 0.55, "3 eV": 12, "5 eV": 7.4}, "colour_CIELAB": {"L*": 61, "a*": -4, "b*": -12, "C*": 12}, "sunlight_absorbed_by_an_opaque_piece_percent": 71, "daylight_through_a_10_nm_film_percent": 69, "absorption_of_a_small_sphere_in_water_um2_per_um3": {"400 to 700 nm": 4.1, "700 to 1350 nm": 7.0}, "mean_interband_ε2_from_800_to_2500_nm": 3.7}, "ground_state": {"method": "r²SCAN+rVV10", "program": "dft", "energy_above_hull_meV_per_atom": 50, "magnetic_order": "none"}, "notes_on_the_results": {"notes": ["The mean ε₁ first rises through zero at 1.02 eV, but with an ε₂ of 4.0 that is too damped to count as a plasmon. With such a loss a zero counts only if its width is under a fifth of its energy, and this one's width is 0.84 eV. The lowest zero that is sharp, or has little loss, is the plasmon at 16.10 eV.", "Up to 8 eV, the mean ε₂ of the transitions between bands has local peaks of 13 at 3.1 eV and 8.6 at 6.6 eV. It is already over 1 at 0.3 eV, the lowest energy that is looked at, so no onset is given. But it falls under 1 higher up. Counting only energies below 5 eV, it stays there longest from 1.81 eV, and that stretch ends at 2.27 eV. A clear window, in which it stays under 1 just above the plasmon, is looked for only where the plasmon lies under 5 eV.", "Between 0.5 and 5 eV, a small sphere of it in water absorbs with its most prominent peak at 0.85 eV, where its cross-section for each volume is 19 μm² per μm³ and ε is −2.8 + 4.6i. By 5 eV that cross-section has risen further, to 37. The sphere's plasmon needs ε₁ near −3.5 and a small ε₂."]}, "run_times": {"this_property": ["r²SCAN+rVV10 single point with independent-particle optics (8 atoms, 500 k-points, 137 bands, k·p interpolation between the k-points): 75 s on 4 vCPUs (AMD EPYC)."]}}